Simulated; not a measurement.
{"formula": "Pd4CuSn", "space_group": "C2/m", "property": "Bader charges", "method": {"name": "r²SCAN, with Bader's analysis of the density", "program": "our DFT code", "known_error": "In our tests on over 100 crystals, our DFT code's and VASP's mean charges of an element differed by 0.01 e in the median, and by about 0.3 e at most, in perchlorates, where our DFT code's match a calculation with all the electrons."}, "notes": ["A Bader charge is not an oxidation state: in a salt it's usually smaller, and in an alloy it also counts how the atoms share the space.", "Our own script averages the atoms' charges, and gives any maximum of the density on a bond between two like atoms of a non-metal or metalloid to those atoms.", "Electrons between the atoms, as in an electride, count as an atom's unless the density has a maximum there.", "The values leave out spin–orbit coupling."], "structure": {"cell": {"a": 4.627, "b": 8.808, "c": 4.602, "beta": 103.26}, "sites": [["Pd", "4g", 0, 0.338, 0], ["Pd", "4h", 0, 0.1592, 0.5], ["Cu", "2a", 0, 0, 0], ["Sn", "2d", 0, 0.5, 0.5]], "relaxed_in": "r²SCAN", "starting_structure": "a calculated one from the Alexandria database"}, "values": {"mean_charges_e": {"Pd": -0.27, "Cu": 0.25, "Sn": 0.85}, "mean_basin_volumes_Å3": {"Pd": 16.1, "Cu": 11.7, "Sn": 15.0}}, "ground_state": {"method": "r²SCAN", "program": "our DFT code", "energy_above_hull_meV_per_atom": 45, "magnetic_order": "none"}, "run_times": {"this_property": ["Our DFT code, r²SCAN single point with Bader charges (6 atoms, 972 k-points): 44 s on 4 vCPUs (AMD EPYC)."]}}